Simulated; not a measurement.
{"what": "Modifying a surface, as before an etch: added S, on bare Mo(100)", "coverage": "8 S atoms in the cell, which is 10.1 per nm², or 1 for each (1×1) cell of the unreconstructed face", "series": "The coverage changes, through 1, 2, 4, 6, 8 and 12 in the cell.", "method": "Plane-wave PAW DFT in our DFT code, with a smooth cutoff centred on 570 eV, a shifted 4×4 mesh, a dipole correction, and Gaussian smearing of 0.2 eV, extrapolated to zero. Slabs and gases were relaxed in r²SCAN+rVV10. RPBE and rev-vdW-DF2 are single points on the r²SCAN+rVV10 structures and lattice, and of those only rev-vdW-DF2 has dispersion. The cell keeps the untreated lattice, so a modified layer can be strained. Energies have no zero-point, thermal or spin–orbit terms, and none is a barrier. Each slab's energy had a search for lower electronic states, spin-polarised ones included. Each gas is the lowest of a few shapes, in each functional's own lowest spin, which needn't be the measured ground state.", "starting_surface": "Mo₅₆, over 79.1 Å². The slab was cut from the bulk crystal, with 7 atomic layers. The lowest 2 are held at the bulk's places. It lacks any reconstruction that needs a larger cell or another number of atoms, which the real clean face can have.", "search": "Basin hopping with short anneals, on the learned potentials PET-MAD-XS and PET-MAD-S (1.6), which have no spin, tried 16,914 structures, with the added atoms on the surface, in its bonds and beneath it. From the lowest, 200 more were tried on another learned potential. The lowest structures at a lower coverage (repeated at other sites) were also tried here, first on a learned potential. The surface's own atoms could move, but none was added or lost. A structure didn't count if a molecule had come off, if two like added atoms had bonded, if one lay among the held atoms, or if it stood over 6 Å above the starting top. DFT calculated 15 of them and relaxed 2, with PET-MAD-S choosing the optimiser's steps. The lowest in this cell needn't be the real surface's form, nor one that it can reach.", "known_errors": "This kind's check against measurements passed for structures, and missed for energies and levels. In r²SCAN+rVV10, 25 bond lengths of adatoms on metals, Si and Ge were off by a mean 1.3% (0.03 Å), and the commonest site was right in all 30 layers, though for I on Ni(100) the lowest structure was a rebuilt one, and not the measured overlayer. It overbound H, O, Cl and I on metals by a mean 12% of the bond to the free atom (0.41 eV in 14 cases, against a mark of 8%), and by 28% in the four with a halogen. On those 14, rev-vdW-DF2 erred by 12% and RPBE by 5%. They take the lowest calculated coverage, which can be below the measured one. In r²SCAN+rVV10, eight changes of a work function, ionisation energy or electron affinity were off by a mean 38% (0.51 eV, against a mark of 25%), and 11 of 12 measured signs were right. The largest error was 87% (2.6 eV), for O on diamond, where the search found a rebuilt layer that the real surface needn't have. Against nine measured enthalpies of reactions among main-group gases, the bare electronic energies were off by a mean 2% (0.16 eV) in r²SCAN+rVV10, 8% in RPBE, 5% in rev-vdW-DF2 and 2% in HSE06. Against four of tungsten's fluorides, which also lack spin–orbit coupling, r²SCAN+rVV10 overbound by a mean 7% (0.9 eV). Removal energies haven't been checked against measurements, and aren't etch rates. They can jump by several eV between coverages, with how well the hole heals. Of about 1,600 whose remaining atoms another calculation also reached, a fifth were over 10% lower with the rest in its lowest known form. RPBE's removal energies can be far below the others'. In one test each on Si, TiN and HfO₂, relaxing the slabs in RPBE at its own volume raised them by 1, 5 and 19% (up to 0.65 eV), which closed under a fifth of that difference. A second search, twice as hard and from another seed, ended over 0.05 eV a cell above or below the first in 3 of 78 plain overlayers, and in 33 of 76 rebuilt layers. Those 33 differed by a median 3% of the mean reaction energy (0.04 eV), and four by over 10%. On the same structures and one k-point, VASP differed from our DFT code by a mean 0.7% in both 173 reaction energies (0.01 eV) and 100 removal energies (0.03 eV). ", "doubts": ["Some of these results are doubtful; see the notes after them."], "lowest_structure_in_r²SCAN+rVV10": "The added atoms lie on the surface, and break none of its back bonds. New bonds among the surface's own atoms: 4 Mo–Mo.", "reaction_energies_eV (negative is downhill)": [{"reaction": "1/2 S₂(g) → S(surface)", "mean_from_the_starting_surface": {"r²SCAN+rVV10": -3.74, "RPBE": -2.97, "rev-vdW-DF2": -3.59}, "methods_on_its_sign": "they agree", "mean_from_6_to_8_in_the_cell": {"r²SCAN+rVV10": -3.23, "RPBE": -2.41, "rev-vdW-DF2": -3.16}}, {"reaction": "S(g) → S(surface)", "mean_from_the_starting_surface": {"r²SCAN+rVV10": -6.17, "RPBE": -5.31, "rev-vdW-DF2": -6.06}, "methods_on_its_sign": "they agree"}, {"reaction": "H₂S(g) → S(surface) + H₂(g)", "mean_from_the_starting_surface": {"r²SCAN+rVV10": -2.93, "RPBE": -2.2, "rev-vdW-DF2": -2.83}, "methods_on_its_sign": "they agree"}], "taking_off_an_atom": {"about": "The energy to take one atom of the surface into the gas, alone or with ligands from within 5 Å. PET-MAD-S ranked up to 12 unlike atoms that have enough within that reach, mostly with only their own and the nearest others, and DFT relaxed what the easiest of those left behind. That had no further search, so each value is an upper bound on its reaction's energy in this cell. A lone atom was taken from a modified site. Bonds and moves are net changes, since a like atom can drop into the hole. Only these products were tried.", "from_this_surface": [{"leaves_as": "Mo(g)", "its_unpaired_electrons_in_r²SCAN+rVV10": 6, "energy_eV": {"r²SCAN+rVV10": 6.87, "RPBE": 6.21, "rev-vdW-DF2": 7.54}, "methods_on_the_sign": "they agree", "bonds_cut": {"Mo–Mo": 6, "Mo–S": 4}, "net_bonds_gained_by_the_rest": {"Mo–Mo": 1}, "atoms_tried": 3, "largest_move_of_the_rest_Å": 0.69, "doubts": ["Some of these results are doubtful; see the notes after them."], "notes_on_the_results": {"doubts": ["It's magnetic in r²SCAN+rVV10 (11.6 μB over all atoms) but hardly or not at all in RPBE, so that may be r²SCAN's known excess of magnetism."]}}], "from_the_starting_surface": [{"leaves_as": "Mo(g)", "its_unpaired_electrons_in_r²SCAN+rVV10": 6, "energy_eV": {"r²SCAN+rVV10": 6.42, "RPBE": 5.95, "rev-vdW-DF2": 7.12}, "methods_on_the_sign": "they agree", "bonds_cut": {"Mo–Mo": 6}, "atoms_tried": 3, "largest_move_of_the_rest_Å": 0.22, "doubts": ["Some of these results are doubtful; see the notes after them."], "notes_on_the_results": {"doubts": ["It's magnetic in r²SCAN+rVV10 (11.4 μB over all atoms) but hardly or not at all in RPBE, so that may be r²SCAN's known excess of magnetism."]}}]}, "the_modified_layer": {"about": "All in r²SCAN+rVV10, as means over each group. For the surface's own atoms, two numbers are the values before and after the modification. Bonds are judged by distance. A back bond joins two of the starting surface's atoms, other than H and terminal groups, and counts as broken once it's 25% longer or another atom has gone into it. ICOHP (more negative for a stronger covalent bond, and not a bond energy) and the bond order ICOBI come from our DFT code's own, still provisional projection, and compare only between bonds of the same elements. Bader's charges are left out where their basins are in doubt. Löwdin's depend on the projection, and show only trends.", "added_atoms": [{"atoms": "6 S, bonded to 5 Mo", "height_over_those_Å": 1.24, "Bader_charge_e": -0.89, "Löwdin_charge_e": -0.23, "S–Mo": {"length_Å": 2.516, "range_Å": [2.43, 2.68], "ICOHP_eV": -2.42, "ICOBI": 0.38}}, {"atoms": "2 S, bonded to 4 Mo", "height_over_those_Å": 1.55, "Bader_charge_e": -0.78, "Löwdin_charge_e": -0.28, "S–Mo": {"length_Å": 2.497, "ICOHP_eV": -2.57, "ICOBI": 0.45}}], "lowest_and_highest_added_atom_over_the_starting_top_Å": [0.89, 1.73], "mean_distance_to_the_nearest_like_added_atom_Å": {"S": 3.17}, "the_surface's_atoms": [{"atoms": "6 Mo, bonded to 1 S of the added atoms", "rise_Å": -0.06, "Bader_charge_e": [0.05, 0.11], "change_of_Löwdin_charge_e": 0.0, "size_of_the_Hirshfeld_moment_μB": [0.02, 0.06], "back_bonds_an_atom": {"before": 8.0, "kept": 8.0}, "kept_back_bonds": {"to": "Mo", "length_Å": [2.695, 2.777], "ICOHP_eV": [-2.1, -1.83], "ICOBI": [0.547, 0.449]}}, {"atoms": "8 Mo, bonded to 4 S of the added atoms", "rise_Å": 0.19, "Bader_charge_e": [-0.1, 0.7], "change_of_Löwdin_charge_e": 0.3, "back_bonds_an_atom": {"before": 6.0, "kept": 6.0, "new": {"Mo": 1.0}}, "kept_back_bonds": {"to": "Mo", "length_Å": [2.713, 2.923], "ICOHP_eV": [-2.18, -1.43], "ICOBI": [0.605, 0.37]}}], "broken_back_bonds_in_the_cell": 0, "the_cell's_net_and_summed_absolute_moments_μB": {"before": [6.67, 10.8], "after": [6.3, 11.5], "note": "9.0 of that last sum lies on the held atoms at the slab's back, and not in the modified layer."}}, "levels_eV": {"work_function_before_and_after": {"r²SCAN+rVV10": [4.15, 4.75], "RPBE": [3.91, 4.51], "rev-vdW-DF2": [4.36, 4.83]}, "its_change": {"r²SCAN+rVV10": 0.6, "RPBE": 0.61, "rev-vdW-DF2": 0.47}}, "other_structures": {"others_that_r²SCAN+rVV10_relaxed_to_within_0.01_to_0.2_eV_a_cell": 0, "some_with_other_sites_or_bonds (which needn't be the next lowest)": [{"r²SCAN+rVV10_energy_above_this_one_eV_a_cell": 2.72, "added_atoms": "4 S bonded to 2 Mo; 4 S bonded to 5 Mo. Broken bonds of the surface's own: 2. New ones: 2."}]}, "structure": {"about": "Relaxed in r²SCAN+rVV10, in Cartesian Å, and without its 32 deepest atoms.", "cell": [[8.893, 0.0, 0.0], [0.0, 8.893, 0.0], [0.0, 0.0, 29.0]], "added": ["S 2.22 6.67 13.04", "S 6.67 2.22 13.04", "S 4.45 0.00 12.49", "S 0.00 4.45 12.49", "S 4.45 4.45 12.49", "S 0.00 0.00 12.49", "S 2.22 2.22 12.19", "S 6.67 6.67 12.19"], "others": ["Mo 0.26 6.67 11.49", "Mo 8.63 2.22 11.49", "Mo 2.22 8.63 11.49", "Mo 2.22 4.71 11.49", "Mo 4.71 2.22 11.49", "Mo 4.18 6.67 11.49", "Mo 6.67 4.18 11.49", "Mo 6.67 0.26 11.49", "Mo 0.00 4.45 9.82", "Mo 4.45 4.45 9.82", "Mo 4.45 0.00 9.82", "Mo 0.00 0.00 9.82", "Mo 2.22 2.22 9.76", "Mo 6.67 6.67 9.76", "Mo 2.22 6.67 9.73", "Mo 6.67 2.22 9.73", "Mo 8.88 6.67 8.29", "Mo 2.22 0.01 8.29", "Mo 6.67 8.88 8.29", "Mo 0.01 2.22 8.29", "Mo 2.22 4.43 8.29", "Mo 4.46 6.67 8.29", "Mo 4.43 2.22 8.29", "Mo 6.67 4.46 8.29"]}, "notes_on_the_results": {"doubts": ["It's magnetic in r²SCAN+rVV10 (11.5 μB over all atoms) but hardly or not at all in RPBE, so that may be r²SCAN's known excess of magnetism.", "Of the starting surface: It's magnetic in r²SCAN+rVV10 (10.8 μB over all atoms) but hardly or not at all in RPBE, so that may be r²SCAN's known excess of magnetism."]}, "run_times": ["r²SCAN+rVV10 relaxation of the starting surface in our DFT code, with other functionals' single points (56 atoms): 2,791 s on 32 vCPUs (AMD EPYC).", "r²SCAN+rVV10 relaxations of a gas in our DFT code, with other functionals' single points, 5 runs (1 to 3 atoms): 29 to 924 s each on 8 vCPUs (AMD EPYC).", "r²SCAN+rVV10 relaxations with the treatment undone, in our DFT code (56 atoms): 1,173 s on 32 vCPUs (AMD EPYC).", "r²SCAN+rVV10 relaxations of the surfaces that products leave behind, in our DFT code, with other functionals' single points, 2 runs (55 to 63 atoms): 1,841 to 3,609 s each on 32 vCPUs (AMD EPYC, Intel Xeon).", "basin hopping on the learned potentials PET-MAD-XS and PET-MAD-S (1.6), 2 runs (64 atoms): 864 to 1,133 s each on 16 vCPUs (AMD EPYC, Intel Xeon).", "random changes to structures, with no calculation: 5 s on 4 vCPUs (AMD EPYC).", "relaxations with a learned potential, and not DFT, 2 runs (64 atoms): 1 to 23 s each on one shared H100.", "r²SCAN+rVV10 relaxations of a coverage's candidates in our DFT code, with other functionals' single points (64 atoms): 5,473 s on 32 vCPUs (AMD EPYC)."]}